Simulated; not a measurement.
{"formula": "SiC", "crystal": "4H-SiC", "space_group": "P6_3mc", "property": "how much a point defect lowers the lattice thermal conductivity", "of": {"defect": "Y on Si's site", "site": "2a (0, 0, 0)", "charge": -1, "unpaired_electrons": 0, "guest's_distance_from_that_site_in_r²SCAN_Å": 0.06, "masses_amu": {"Y": 88.9, "Si": 28.1}, "1e20_per_cm3_as_percent_of_the_atoms": 0.1}, "series": ["Defects on Si's site in 4H-SiC, at a charge of −1, as scatterers of heat", "Y on Si's site in 4H-SiC, at each charge, as a scatterer of heat", "Y on Si's site in different crystals, at a charge of −1, as a scatterer of heat"], "method": {"programs": "VASP 6.6.1 for the forces, phono3py 4.13 for three-phonon scattering and the Boltzmann equation, FourPhonon 1.3 for four-phonon scattering, and our own scripts for the sum over the three lowest branches, isotope scattering (by Tamura's formula), relaxations, force constants and T-matrix", "steps": ["The defect's spin and starting structure were taken from a separate search of ours in VASP, among several structures. By that search's energies in r²SCAN, set against HSE06's band edges, this is its stable charge for Fermi levels from 0.99 to 3.14 eV above the valence-band top, in a gap of 3.14 eV.", "It was relaxed in r²SCAN in supercells of 72 and 256 sites, and from r²SCAN's structure in HSE06 and in PBEsol in 72, each at that method's own lattice constants, in a uniform background charge. Since one k-point can distort a defect in the small supercell, r²SCAN relaxed it there with 3 symmetric ones, and the force that one alone then leaves was taken out of the other two methods' relaxations. Its distances and stretching constants are given for the large supercell in r²SCAN, and for the small one in the other two.", "In each of those, force constants were calculated for the guest and its first neighbours, and for any far-moved or spin-bearing atoms and their neighbours, by moves of ±0.02 Å, with symmetry used for equivalent atoms. In r²SCAN's small supercell that was done for the nearest 18 atoms, out to about the second neighbours, and every method takes the outer ones' part from there. HSE06 and PBEsol take the change from the small supercell to the large one from r²SCAN. Further out, to about 8 Å, the change in the force constants comes from the defect's strain and the pure crystal's third-order constants.", "Each phonon's rate of scattering is the T-matrix's, which holds to all orders for one defect in an endless crystal (after Mingo and others, 2010). It's averaged over the defect's orientations, multiplied by the concentration, and added to the phonon's other rates. A rate that is given for a frequency is a weighted mean over the phonons within about 12% of it, each scaled to it as the fourth power (or within about 20% and as the square, for the pure crystal's). So near a sharp resonance it can be far from the rate at that very frequency. Mass and bonds interfere, so their separate parts don't add up to the whole. A resonance here is a frequency at which one scattering channel's phase shift rises through an odd multiple of π/2, where that channel scatters as strongly as it can. It may be sharp or very broad, and is counted only if the shift goes on by at least 0.1π before it falls back. The shifts are found with the crystal's spectrum smoothed over about 0.2% of its highest frequency, so a resonance that needs a sharper feature of that spectrum, such as a flat band's edge, isn't counted. In 200 tests on coarser grids of frequencies and wavevectors, 96% gave the same result within 3%. In the others the lowest resonance moved by up to 60%, or was found on only one grid.", "The pure crystal was relaxed in each method, at 0 K and with no thermal expansion. HSE06's was relaxed in r²SCAN with the hybrid's change in the forces and stress added, as found in a supercell of 72 atoms.", "Its harmonic force constants come from moving each atom by ±0.02 Å, in r²SCAN in a supercell of 256 atoms. HSE06's and PBEsol's are those, plus the method's own difference from r²SCAN in 72 atoms. Each supercell has one k-point, away from Γ, and a cutoff of 420 eV. The dipoles' long-range part has VASP's Born charges in PBEsol, and the electronic permittivity in r²SCAN from our DFT code. It's multiplied by 1.02 in HSE06 and 0.92 in PBEsol, as fitted to their distant force constants.", "Its third- and fourth-order constants were fitted to the forces in small, randomly shaken supercells, in r²SCAN and in PBEsol. HSE06 has no fit of its own. It takes r²SCAN's, with the third order multiplied by 1.03, the ratio of the two methods' cubic forces in one shaken supercell.", "The conductivity is the lattice's alone, with three-phonon, four-phonon and natural isotope scattering, and is a mean over directions unless one is named. Relaxation times were summed over a mesh of 3,703 wavevectors, except in the three lowest branches, which our own script summed over 6,000 distinct ones that crowd towards Γ. There the three- and four-phonon rates are interpolated, with the three-phonon ones near Γ calculated on meshes two and four times as fine. For longer waves than were calculated, both are taken to fall as the square of the frequency. What the full solution of the Boltzmann equation adds to the relaxation times' result was taken from a mesh of 1,125 wavevectors, and the tunnelling between branches was added."], "known_error": "This method missed our pass mark against measurements at 300 K. For 11 impurities that give few free carriers, r²SCAN's added thermal resistivity is typically off by a factor of 1.6, either way, where the mark was 1.5. The worst three are off by 2.5 to 3, and the conductivity itself typically by 22%. Of 21 pairs of their samples that differ clearly, 15 are in the right order. A twelfth impurity gave no result. It's much worse for dopants that give free carriers. For five in Si, 3C-SiC and GaN, the measured added resistivity is typically four times r²SCAN's, and can be far more, probably because the carriers' own scattering is left out. So these values aren't those of a crystal with that many free carriers. The change in the force constants is cut off beyond the nearest atoms, in every method alike. Against r²SCAN's own forces for a frozen sound wave, on ten dopants, that put the bonds' part of the scattering off by about 10% in the middle of the acoustic band, and by a typical factor of 1.5 (2.7 at worst) at the lowest frequencies tested, either way. Against published calculations of 12 defects, r²SCAN's added resistivity is within 40% for nine. For three shallow dopants it's about two to four times smaller than theirs, which we haven't explained."}, "results": {"r²SCAN": {"mean_conductivity_at_300_K_without_free_carriers_W_per_m_K": {"pure": 412, "1e17 per cm³": 406, "1e18 per cm³": 376, "1e19 per cm³": 292, "1e20 per cm³": 147, "1e21 per cm³": 46.9}, "defects_per_cm3_that_lower_it_by": {"a tenth": 1.3e+18, "half": 4.1e+19}, "with_1e20_defects_per_cm3": {"fall_at_300_K_percent": 64, "added_thermal_resistivity_at_300_K_m_K_per_kW": 4.4, "conductivity_at_300_K_with_part_of_the_scattering_W_per_m_K": {"the change of mass alone": 189, "the change of the bonds alone": 188}, "other_conductivities_W_per_m_K": {"across c, at 300 K": {"pure": 438, "with_defects": 153}, "along c, at 300 K": {"pure": 360, "with_defects": 136}, "at 200 K": {"pure": 898, "with_defects": 219}, "at 400 K": {"pure": 260, "with_defects": 114}, "at 600 K": {"pure": 150, "with_defects": 81.5}, "with boundaries that limit free paths to 20 nm, at 300 K": {"pure": 32.1, "with_defects": 25.3}, "with boundaries that limit free paths to 100 nm, at 300 K": {"pure": 93.8, "with_defects": 52.6}, "with boundaries that limit free paths to 1000 nm, at 300 K": {"pure": 233, "with_defects": 82.3}}, "below_which_half_of_the_heat_is_carried_by_relaxation_times_at_300_K": {"frequency_THz": {"pure": 5.1}, "free_path_nm": {"pure": 700}}, "mean_scattering_rates_of_phonons_at_300_K_per_ns": {"2 THz": {"by_the_defects": 1.4, "by_their_mass_alone": 0.4, "by_their_bonds_alone": 0.48, "in_the_pure_crystal": 1.9}, "3 THz": {"by_the_defects": 25, "by_their_mass_alone": 2.6, "by_their_bonds_alone": 3.1, "in_the_pure_crystal": 6.6}, "4 THz": {"by_the_defects": 770, "by_their_mass_alone": 13, "by_their_bonds_alone": 17, "in_the_pure_crystal": 6.6}, "6 THz": {"by_the_defects": 90, "by_their_mass_alone": 270, "by_their_bonds_alone": 340, "in_the_pure_crystal": 22}, "8 THz": {"by_the_defects": 89, "by_their_mass_alone": 99, "by_their_bonds_alone": 120, "in_the_pure_crystal": 30}, "12 THz": {"by_the_defects": 81, "by_their_mass_alone": 58, "by_their_bonds_alone": 53, "in_the_pure_crystal": 100}}}, "lowest_resonance": {"frequency_THz": 4.0}, "the_guest's_neighbours": [{"to": "3 C", "distance_Å": 2.21, "stretching_constant_eV_per_Å2": 12.1}, {"to": "1 C", "distance_Å": 2.24, "stretching_constant_eV_per_Å2": 10.6}], "Si's_neighbours_in_the_pure_crystal": [{"to": "4 C", "distance_Å": 1.88, "stretching_constant_eV_per_Å2": 10.2}], "principal_stiffnesses_against_moving_that_atom_alone_eV_per_Å2": {"Y": [19.7, 22.7, 22.7], "Si in the pure crystal": [25.7, 26.7, 26.7]}}, "HSE06": {"mean_conductivity_at_300_K_without_free_carriers_W_per_m_K": {"pure": 454, "1e17 per cm³": 447, "1e18 per cm³": 411, "1e19 per cm³": 312, "1e20 per cm³": 153, "1e21 per cm³": 47.8}, "defects_per_cm3_that_lower_it_by": {"a tenth": 1.1e+18, "half": 3.5e+19}, "with_1e20_defects_per_cm3": {"fall_at_300_K_percent": 66, "added_thermal_resistivity_at_300_K_m_K_per_kW": 4.3, "conductivity_at_300_K_with_part_of_the_scattering_W_per_m_K": {"the change of mass alone": 199, "the change of the bonds alone": 194}, "other_conductivities_W_per_m_K": {"across c, at 300 K": {"pure": 482, "with_defects": 159}, "along c, at 300 K": {"pure": 396, "with_defects": 141}, "at 200 K": {"pure": 973, "with_defects": 222}, "at 400 K": {"pure": 287, "with_defects": 120}, "at 600 K": {"pure": 165, "with_defects": 86.3}, "with boundaries that limit free paths to 20 nm, at 300 K": {"pure": 33.0, "with_defects": 25.9}, "with boundaries that limit free paths to 100 nm, at 300 K": {"pure": 98.2, "with_defects": 54.5}, "with boundaries that limit free paths to 1000 nm, at 300 K": {"pure": 251, "with_defects": 85.2}}, "below_which_half_of_the_heat_is_carried_by_relaxation_times_at_300_K": {"frequency_THz": {"pure": 5.1}, "free_path_nm": {"pure": 820}}, "mean_scattering_rates_of_phonons_at_300_K_per_ns": {"2 THz": {"by_the_defects": 1.5, "by_their_mass_alone": 0.4, "by_their_bonds_alone": 0.54, "in_the_pure_crystal": 1.8}, "3 THz": {"by_the_defects": 31, "by_their_mass_alone": 2.6, "by_their_bonds_alone": 3.5, "in_the_pure_crystal": 6.0}, "4 THz": {"by_the_defects": 780, "by_their_mass_alone": 13, "by_their_bonds_alone": 20, "in_the_pure_crystal": 5.9}, "6 THz": {"by_the_defects": 86, "by_their_mass_alone": 260, "by_their_bonds_alone": 350, "in_the_pure_crystal": 20}, "8 THz": {"by_the_defects": 91, "by_their_mass_alone": 98, "by_their_bonds_alone": 120, "in_the_pure_crystal": 30}, "12 THz": {"by_the_defects": 82, "by_their_mass_alone": 59, "by_their_bonds_alone": 53, "in_the_pure_crystal": 91}}}, "lowest_resonance": {"frequency_THz": 3.9}, "the_guest's_neighbours": [{"to": "3 C", "distance_Å": 2.18, "stretching_constant_eV_per_Å2": 13.2}, {"to": "1 C", "distance_Å": 2.22, "stretching_constant_eV_per_Å2": 11.2}], "Si's_neighbours_in_the_pure_crystal": [{"to": "4 C", "distance_Å": 1.88, "stretching_constant_eV_per_Å2": 10.7}], "principal_stiffnesses_against_moving_that_atom_alone_eV_per_Å2": {"Y": [19.8, 23.1, 23.1], "Si in the pure crystal": [26.3, 27.4, 27.4]}}, "PBEsol": {"mean_conductivity_at_300_K_without_free_carriers_W_per_m_K": {"pure": 415, "1e17 per cm³": 408, "1e18 per cm³": 374, "1e19 per cm³": 284, "1e20 per cm³": 142, "1e21 per cm³": 45.5}, "defects_per_cm3_that_lower_it_by": {"a tenth": 1e+18, "half": 3.6e+19}, "with_1e20_defects_per_cm3": {"fall_at_300_K_percent": 66, "added_thermal_resistivity_at_300_K_m_K_per_kW": 4.6, "conductivity_at_300_K_with_part_of_the_scattering_W_per_m_K": {"the change of mass alone": 183, "the change of the bonds alone": 181}, "other_conductivities_W_per_m_K": {"across c, at 300 K": {"pure": 440, "with_defects": 147}, "along c, at 300 K": {"pure": 363, "with_defects": 131}, "at 200 K": {"pure": 888, "with_defects": 208}, "at 400 K": {"pure": 262, "with_defects": 110}, "at 600 K": {"pure": 151, "with_defects": 78.7}, "with boundaries that limit free paths to 20 nm, at 300 K": {"pure": 31.6, "with_defects": 24.8}, "with boundaries that limit free paths to 100 nm, at 300 K": {"pure": 92.0, "with_defects": 51.6}, "with boundaries that limit free paths to 1000 nm, at 300 K": {"pure": 230, "with_defects": 80.3}}, "below_which_half_of_the_heat_is_carried_by_relaxation_times_at_300_K": {"frequency_THz": {"pure": 4.9}, "free_path_nm": {"pure": 850}}, "mean_scattering_rates_of_phonons_at_300_K_per_ns": {"2 THz": {"by_the_defects": 1.8, "by_their_mass_alone": 0.46, "by_their_bonds_alone": 0.58, "in_the_pure_crystal": 2.2}, "3 THz": {"by_the_defects": 44, "by_their_mass_alone": 3.2, "by_their_bonds_alone": 4.0, "in_the_pure_crystal": 6.0}, "4 THz": {"by_the_defects": 640, "by_their_mass_alone": 17, "by_their_bonds_alone": 24, "in_the_pure_crystal": 5.8}, "6 THz": {"by_the_defects": 78, "by_their_mass_alone": 280, "by_their_bonds_alone": 290, "in_the_pure_crystal": 23}, "8 THz": {"by_the_defects": 90, "by_their_mass_alone": 79, "by_their_bonds_alone": 110, "in_the_pure_crystal": 35}, "12 THz": {"by_the_defects": 78, "by_their_mass_alone": 57, "by_their_bonds_alone": 46, "in_the_pure_crystal": 100}}}, "lowest_resonance": {"frequency_THz": 3.7}, "the_guest's_neighbours": [{"to": "3 C", "distance_Å": 2.19, "stretching_constant_eV_per_Å2": 12.5}, {"to": "1 C", "distance_Å": 2.23, "stretching_constant_eV_per_Å2": 10.7}], "Si's_neighbours_in_the_pure_crystal": [{"to": "4 C", "distance_Å": 1.89, "stretching_constant_eV_per_Å2": 10.3}], "principal_stiffnesses_against_moving_that_atom_alone_eV_per_Å2": {"Y": [18.8, 21.7, 21.7], "Si in the pure crystal": [24.6, 25.6, 25.6]}}}, "agreement": "At 300 K, 1e20 of these defects per cm³ lower the mean conductivity by 64% in r²SCAN, 66% in HSE06 and 66% in PBEsol. So the methods agree closely on the added resistivity, whose largest value is 1.07 times the smallest. Beside that of the Si that it replaces, the guest's mean stiffness is 18% lower in r²SCAN, 19% lower in HSE06 and 18% lower in PBEsol. In every method the changes of mass and of the bonds scatter about equally. The lowest resonance is at 4.0 THz in r²SCAN, 3.9 THz in HSE06 and 3.7 THz in PBEsol.", "structure": {"host": {"cell_in_Å": {"r²SCAN": {"a": 3.076, "c": 10.071}, "HSE06": {"a": 3.069, "c": 10.048}, "PBEsol": {"a": 3.079, "c": 10.08}}, "sites_in_r²SCAN": [["Si", "2a", 0.0, 0.0, 0.0], ["Si", "2b", 0.3333, 0.6667, 0.25], ["C", "2a", 0.0, 0.0, 0.1874], ["C", "2b", 0.3333, 0.6667, 0.4381]], "starting_structure": "a calculated one from the Alexandria database"}, "the_guest's_place_in_r²SCAN_as_fractions_of_the_cell": [0.0, 0.0, 0.994], "nearby_atoms_in_r²SCAN_in_Å_from_the_guest_with_x_along_a_and_y_in_the_plane_of_a_and_b": [["Y", 0.0, 0.0, 0.0], ["C", 1.81, 1.05, -0.69], ["C", -1.82, 1.05, -0.69], ["C", 0.0, -2.1, -0.69], ["C", 0.0, 0.0, 2.24], ["C", 0.0, 0.0, -3.04], ["Si", 1.6, 0.92, -2.48], ["Si", -1.6, 0.92, -2.48], ["Si", 0.0, -1.84, -2.48], ["Si", -1.58, 2.69, 0.04], ["Si", 1.54, -2.72, 0.04], ["Si", 3.12, 0.02, 0.04], ["Si", 1.58, 2.69, 0.04], ["Si", -3.12, 0.02, 0.04], ["Si", -1.54, -2.72, 0.04], ["Si", 0.0, 1.78, 2.63], ["Si", 1.54, -0.89, 2.63], ["Si", -1.54, -0.89, 2.63]]}, "notes": {"on all the methods": ["These values are for this defect alone, spread at random, with no clusters or precipitates. The higher concentrations may be far more than the crystal can dissolve.", "A charged defect comes with free carriers or with other defects that balance its charge, and their own scattering is left out, as is any heat that carriers conduct. For a shallow dopant, the free carriers can scatter more than the dopant does.", "The charge's pull on the ions is included only within the supercell. In 16 tests in r²SCAN, carrying it on to 11 Å by Coulomb's law typically raised the added resistivity by about 10% (from −4 to +21%), so it's probably a little low here, unless other charges screen that pull. The rates at the lowest frequencies typically rose by half, and at most nearly threefold, while some others fell. In 56 more tests it moved the lowest resonance by over 10% in about a tenth, and at most by a factor of two.", "Spin–orbit coupling is left out.", "In r²SCAN, the added resistivity at 1e20 per cm³ changes by 3.9% without the finest mesh of wavevectors, by relaxation times, and by 3.6% if the second neighbours' own force constants come from the strain alone.", "In the small supercell, one k-point leaves a force of up to 0.32 eV/Å in r²SCAN on the structure that was relaxed with several. So the defect feels its periodic images strongly there, and the other methods' differences from r²SCAN are less sure.", "The pure crystal's own force constants and scattering rates were calculated once beforehand, in 392 core-hours, which the runs below leave out.", "VASP prints its BRMIX warning once in a charged cell's first, rough run, since that starts from neutral atoms' density. That one is harmless."], "on r²SCAN": ["Left free, it lost some of the symmetry of r²SCAN's structure in the small supercell, but gained only 1 meV by that. The single k-point lacks that symmetry too and is the likely cause, so it was relaxed again with the symmetry held, and that is the structure used."]}, "run_times": ["r²SCAN relaxation in VASP, 3 runs (72 to 256 atoms): 428 to 1,676 s each on 32 vCPUs (AMD EPYC, Intel Xeon).", "r²SCAN relaxation in VASP (72 atoms): 99 s on 16 vCPUs (AMD EPYC).", "r²SCAN force constants in VASP (72 atoms): 1,071 s on 16 vCPUs (AMD EPYC).", "the change in the force constants, and the supercell's stability, 4 runs: 2 s each on 4 vCPUs (AMD EPYC, Intel Xeon).", "r²SCAN force constants in VASP, 3 runs (256 atoms): 1,494 to 2,165 s each on 32 vCPUs (AMD EPYC, Intel Xeon).", "the change in the force constants, matched between the supercells, 3 runs: 1 to 2 s each on 4 vCPUs (Intel Xeon).", "the T-matrix, and the Boltzmann equation in phono3py, 3 runs: 267 to 331 s each on 16 vCPUs (AMD EPYC, Intel Xeon).", "the scattering's phase shifts, for any resonances, 3 runs: 65 to 90 s each on 16 vCPUs (AMD EPYC, Intel Xeon).", "HSE06 relaxation in VASP (72 atoms): 327 s on 16 vCPUs (Intel Xeon).", "HSE06 force constants in VASP (72 atoms): 1,583 s on 16 vCPUs (AMD EPYC).", "PBEsol relaxation in VASP (72 atoms): 69 s on 16 vCPUs (AMD EPYC).", "PBEsol force constants in VASP (72 atoms): 692 s on 16 vCPUs (AMD EPYC)."]}